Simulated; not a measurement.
{"formula": "NaTaO3", "space_group": "Pm-3m", "property": "Bader charges", "method": {"name": "r²SCAN, with Bader's analysis of the density", "program": "our DFT code", "known_error": "In our tests on over 100 crystals, our DFT code's and VASP's mean charges of an element differed by 0.01 e in the median, and by about 0.3 e at most, in perchlorates, where our DFT code's match a calculation with all the electrons."}, "notes": ["A Bader charge is not an oxidation state: in a salt it's usually smaller, and in an alloy it also counts how the atoms share the space.", "Our own script averages the atoms' charges, and gives any maximum of the density on a bond between two like atoms of a non-metal or metalloid to those atoms.", "The values leave out spin–orbit coupling.", "The remaining notes are on the crystal's structure and ground state.", "A measured crystal that otherwise matches it is reported with a distortion to a lower symmetry, which the calculated one lacks.", "The gap in r²SCAN is typically 20 to 30% too narrow, by our tests.", "With spin–orbit coupling a gap in r²SCAN is usually too narrow, so it needn't be nearer the real one than the gap without."], "values": {"mean_charges_e": {"Na": 0.91, "Ta": 3.06, "O": -1.32}, "mean_basin_volumes_Å3": {"Na": 8.8, "Ta": 8.8, "O": 14.6}}, "structure": {"cell": {"a": 3.945}, "sites": [["Na", "1a", 0, 0, 0], ["Ta", "1b", 0.5, 0.5, 0.5], ["O", "3c", 0, 0.5, 0.5]], "relaxed_in": "r²SCAN", "starting_structure": "a calculated one from the Materials Project"}, "ground_state": {"method": "r²SCAN", "program": "our DFT code", "energy_above_hull_meV_per_atom": 24, "magnetic_order": "none"}, "notes_on_the_results": {"notes": ["The remaining notes are on the crystal's structure and ground state.", "The crystal lies 24 meV per atom above another structure of this formula, a measured one (COD 2310716) in space group Pnma."]}, "run_times": {"this_property": ["Our DFT code, r²SCAN single point with Bader charges (5 atoms, 686 k-points): 3 s on 4 vCPUs (AMD EPYC)."]}}